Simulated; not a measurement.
{"formula": "BaTi12S16", "space_group": "Cm", "property": "electric field gradients and quadrupole couplings", "method": {"name": "r²SCAN", "program": "dft", "known_error": "In our tests on 74 crystals, 83 quadrupole couplings of various elements lay typically 10% from the measured ones, and within 25% four times in five, though small ones can be far off."}, "notes": ["The gradients are for atoms at rest. Vzz is the tensor's principal value of largest size. A coupling is the size of eQVzz/h, for the isotope's tabulated quadrupole moment Q (Stone, IAEA, INDC(NDS)-0833, 2021). A site's number counts its element's sites in the structure's order."], "caution": "Some of these results are doubtful; see the notes after them.", "values": {"sites": {"Ba": {"Vzz_1e21_V_per_m2": 12.4, "asymmetry": 0.01, "isotope": "137Ba", "quadrupole_coupling_size_MHz": 70.6, "highest_NQR_line_MHz": 35.3}, "Ti1": {"Vzz_1e21_V_per_m2": -2.39, "asymmetry": 0.89, "Vzz_axis": "at 74° to its shortest bond (to S)", "isotope": "49Ti", "quadrupole_coupling_size_MHz": 14.3, "highest_NQR_line_MHz": 2.8}, "Ti2": {"Vzz_1e21_V_per_m2": 2.51, "asymmetry": 0.88, "Vzz_axis": "along b", "isotope": "49Ti", "quadrupole_coupling_size_MHz": 15.0, "highest_NQR_line_MHz": 2.94}, "Ti3": {"Vzz_1e21_V_per_m2": 2.37, "asymmetry": 0.92, "Vzz_axis": "along b", "isotope": "49Ti", "quadrupole_coupling_size_MHz": 14.1, "highest_NQR_line_MHz": 2.75}, "Ti4": {"Vzz_1e21_V_per_m2": 2.69, "asymmetry": 0.68, "Vzz_axis": "along b", "isotope": "49Ti", "quadrupole_coupling_size_MHz": 16.1, "highest_NQR_line_MHz": 3.28}, "Ti5": {"Vzz_1e21_V_per_m2": 2.41, "asymmetry": 0.92, "Vzz_axis": "along b", "isotope": "49Ti", "quadrupole_coupling_size_MHz": 14.4, "highest_NQR_line_MHz": 2.8}, "Ti6": {"Vzz_1e21_V_per_m2": 2.55, "asymmetry": 0.88, "Vzz_axis": "along b", "isotope": "49Ti", "quadrupole_coupling_size_MHz": 15.2, "highest_NQR_line_MHz": 2.99}, "Ti7": {"Vzz_1e21_V_per_m2": -2.61, "asymmetry": 0.65, "Vzz_axis": "along a", "isotope": "49Ti", "quadrupole_coupling_size_MHz": 15.6, "highest_NQR_line_MHz": 3.19}, "Ti8": {"Vzz_1e21_V_per_m2": -2.61, "asymmetry": 0.64, "Vzz_axis": "along c", "isotope": "49Ti", "quadrupole_coupling_size_MHz": 15.6, "highest_NQR_line_MHz": 3.2}, "Ti9": {"Vzz_1e21_V_per_m2": -2.6, "asymmetry": 0.66, "Vzz_axis": "at 43° to its shortest bond (to S)", "isotope": "49Ti", "quadrupole_coupling_size_MHz": 15.5, "highest_NQR_line_MHz": 3.17}, "S1": {"Vzz_1e21_V_per_m2": -1.8, "asymmetry": 0.64, "isotope": "33S", "quadrupole_coupling_size_MHz": 3.01, "highest_NQR_line_MHz": 1.61}, "S2": {"Vzz_1e21_V_per_m2": -1.91, "asymmetry": 0.67, "isotope": "33S", "quadrupole_coupling_size_MHz": 3.2, "highest_NQR_line_MHz": 1.71}, "S3": {"Vzz_1e21_V_per_m2": 1.87, "asymmetry": 0.7, "isotope": "33S", "quadrupole_coupling_size_MHz": 3.14, "highest_NQR_line_MHz": 1.7}, "S4": {"Vzz_1e21_V_per_m2": 2.48, "asymmetry": 0.01, "isotope": "33S", "quadrupole_coupling_size_MHz": 4.16, "highest_NQR_line_MHz": 2.08}, "S5": {"Vzz_1e21_V_per_m2": 2.0, "asymmetry": 0.71, "isotope": "33S", "quadrupole_coupling_size_MHz": 3.36, "highest_NQR_line_MHz": 1.82}, "S6": {"Vzz_1e21_V_per_m2": 1.84, "asymmetry": 0.74, "isotope": "33S", "quadrupole_coupling_size_MHz": 3.08, "highest_NQR_line_MHz": 1.67}, "S7": {"Vzz_1e21_V_per_m2": -1.91, "asymmetry": 0.64, "isotope": "33S", "quadrupole_coupling_size_MHz": 3.21, "highest_NQR_line_MHz": 1.71}, "S8": {"Vzz_1e21_V_per_m2": 2.45, "asymmetry": 0.01, "isotope": "33S", "quadrupole_coupling_size_MHz": 4.12, "highest_NQR_line_MHz": 2.06}, "S9": {"Vzz_1e21_V_per_m2": 2.51, "asymmetry": 0.0, "isotope": "33S", "quadrupole_coupling_size_MHz": 4.21, "highest_NQR_line_MHz": 2.11}, "S10": {"Vzz_1e21_V_per_m2": -1.98, "asymmetry": 0.94, "isotope": "33S", "quadrupole_coupling_size_MHz": 3.33, "highest_NQR_line_MHz": 1.89}, "S11": {"Vzz_1e21_V_per_m2": -1.98, "asymmetry": 0.95, "isotope": "33S", "quadrupole_coupling_size_MHz": 3.33, "highest_NQR_line_MHz": 1.9}, "S12": {"Vzz_1e21_V_per_m2": -1.97, "asymmetry": 0.95, "isotope": "33S", "quadrupole_coupling_size_MHz": 3.31, "highest_NQR_line_MHz": 1.88}}}, "structure": {"cell": {"a": 18.901, "b": 6.858, "c": 9.451, "beta": 120}, "sites": [["Ba", "2a", -0.0004, 0, 0], ["Ti", "2a", 0.0673, 0, 0.4877], ["Ti", "2a", 0.1771, 0, 0.8644], ["Ti", "2a", 0.2565, 0, 0.6482], ["Ti", "2a", 0.5676, 0, 0.4862], ["Ti", "2a", 0.675, 0, 0.8628], ["Ti", "2a", 0.7552, 0, 0.6446], ["Ti", "4b", 0.2452, 0.2527, 0.3551], ["Ti", "4b", 0.3216, 0.247, 0.1335], ["Ti", "4b", 0.4323, 0.2482, 0.5079], ["S", "2a", 0.0239, 0, 0.6892], ["S", "2a", 0.1553, 0, 0.3585], ["S", "2a", 0.3218, 0, 0.9515], ["S", "2a", 0.3327, 0, 0.3326], ["S", "2a", 0.5235, 0, 0.6887], ["S", "2a", 0.6541, 0, 0.3552], ["S", "2a", 0.8198, 0, 0.9504], ["S", "2a", 0.8334, 0, 0.3317], ["S", "4b", 0.1664, 0.25, 0.6656], ["S", "4b", 0.1758, 0.2495, 0.0467], ["S", "4b", 0.3475, 0.2506, 0.6465], ["S", "4b", 0.4758, 0.2502, 0.3034]], "relaxed_in": "r²SCAN", "starting_structure": "a guess, made by putting other elements into another crystal's structure, and relaxing or resizing it with learned potentials"}, "ground_state": {"method": "r²SCAN", "program": "dft", "energy_above_hull_meV_per_atom": 0, "magnetic_order": "none"}, "notes_on_the_results": {"notes": ["At Ba, S1, S2, S3, S4, S5, S6, S7, S8, S9, S10, S11 and S12, a coarser mesh of k-points may change the gradient by up to a quarter, or by 0.04 × 10²¹ V/m² where it is small.", "Where the asymmetry is near 1, Vzz's sign and axis say little."]}, "run_times": {"this_property": ["r²SCAN single point with electric field gradients, 2 runs (29 atoms): 30 s (120 k-points) and 32 s (192 k-points) on 16 vCPUs (AMD EPYC)."]}}